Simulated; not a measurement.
{"formula": "Mg2CdZnS4", "space_group": "I-42m", "property": "quasiparticle band gap", "method": {"name": "G₀W₀ from r²SCAN, without phonons or spin–orbit coupling, but for the values that name the coupling", "program": "dft", "known_error": "In our tests on 44 semiconductors without heavy atoms, none an oxide, G₀W₀ from r²SCAN missed the measured band gap by 0.15 eV on average, and was more often too wide."}, "notes": ["For the gap with spin–orbit coupling, each band edge is moved as the coupling moves it in r²SCAN.", "Excitons absorb light below this gap: by some tens of meV in a covalent semiconductor, by up to several tenths of an eV in an oxide, and by 1 to 4 eV where molecular ions or separate groups, such as NO₂⁻ or VO₄³⁻, hold them.", "The DFT code gives the quasiparticle levels, and our own scripts extrapolate them in plane waves and k-points and interpolate them onto a denser mesh of k-points."], "structure": {"cell": {"a": 5.669, "c": 11.184}, "sites": [["Mg", "4d", 0, 0.5, 0.25], ["Cd", "2a", 0, 0, 0], ["Zn", "2b", 0, 0, 0.5], ["S", "8i", 0.2348, 0.2348, 0.3748]], "relaxed_in": "r²SCAN", "starting_structure": "a calculated one from the Alexandria database"}, "values": {"band_gap_eV": 4.07, "gap_type": "direct", "valence_top_at": "Γ", "conduction_bottom_at": "Γ", "least_direct_gap_eV": 4.07, "numerical_error_eV": 0.06, "quasiparticle_weight_at_valence_top": 0.78, "quasiparticle_weight_at_conduction_bottom": 0.82, "gap_between_the_same_states_in_r²SCAN_eV": 2.91, "gap_between_the_same_states_with_bare_exchange_eV": 9.7, "band_gap_with_spin_orbit_eV": 4.04, "least_direct_gap_with_spin_orbit_eV": 4.04}, "ground_state": {"method": "r²SCAN", "program": "dft", "energy_above_hull_meV_per_atom": 22, "band_gap_eV": 2.91, "magnetic_order": "none"}, "notes_on_the_results": {"notes": ["On 32 k-points, with the screening and the empty bands cut off at 100 eV, G₀W₀'s gap is an unconverged 3.90 eV. Extrapolating the mesh, from 16 and 32 points, changes that by +0.03 eV. Extrapolating the basis, by runs with harder PAW files and cutoffs of up to 260 eV on a coarser mesh, and by a remainder that is fitted to higher cutoffs in small cells, changes it by +0.13 eV. The numerical error is about ±0.06 eV, mostly from the basis."]}, "run_times": {"this_property": ["G₀W₀@r²SCAN quasiparticle energies with their ground state, 6 runs (8 atoms): from 9 s (4 k-points, 446 bands, 100 eV screening cutoff) to 55 s (4 k-points, 1,753 bands, 260 eV screening cutoff) on 4 vCPUs (AMD EPYC), summing to 2.5 min.", "r²SCAN single point with band energies (8 atoms, 75 k-points, bands at 5 k-points): 5 s on 4 vCPUs (AMD EPYC).", "r²SCAN+SOC single point with band energies (8 atoms, 75 k-points, with a search for the band edges over many further k-points): 11 s on 16 vCPUs (AMD EPYC).", "Together these used 13 vCPU-minutes."]}}